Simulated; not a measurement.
{"material": "amorphous Si₂₃Ge₁₄Se₆₃", "family": "selector and phase-change alloys", "design": {"base": "Se", "second": "Ge", "second_percent": 14, "third": "Si", "third_percent": 23, "fourth": null, "fourth_percent": 0}, "nominal_atomic_percent": {"Ge": 14.0, "Se": 63.0, "Si": 23.0}, "method": "A learned potential (a NEP) cooled 6 melts of about 100 atoms (starting temperature 1200 K) at 0.7 K/ps, under 0.3 GPa, and another, PET-MAD, annealed them. r²SCAN+rVV10 then relaxed each glass's atoms and volume at 0 K. The melts were cooled under a load, which was chosen to bring six trial glasses near their measured densities. So fast a quench leaves more disorder than a real glass has, and the composition may really crystallise or unmix. VASP then calculated the cells in r²SCAN+rVV10 at one k-point, without spin. A cell counts as relaxed if no force is over 0.15 eV/Å. A learned potential proposes how the ions follow a strain or a field, and directions in which it slides are pinned. That can leave one cell's modulus a fifth too high. The moduli are Voigt's averages, an upper bound. Neighbours are counted within 0.4 Å of the sum of their covalent radii but not across four-membered rings, and their means are over the atoms. The mean bond length averages each kind of bond's median. The formation energy is from the elements' crystals and molecules, whose runs had their own cutoff and k-meshes, with no correction. The electrons' responses are plain r²SCAN's. The spectrum is of independent electrons on a finer mesh, with the empty bands raised by HSE06's shift. Tauc's line is fitted where α is 100,000 to 400,000 per cm. The index is at 1550 nm, from that spectrum alone. The index leaves out the defects' absorption, below the Tauc gap or under 0.25 eV in r²SCAN. A nearly gapless cell's index can be a fifth from the others'.", "check_against_measurements": {"summary": "Against measurements on chalcogenide films and glasses, this method's mean error, and its root-mean-square error in a change, were: density 3% low and 4% (32 cases, and 1 with no value); Young's modulus 14% low and 20% (32 cases); index 7% high and 11% (18 cases); dielectric constant κ 4% high and 24% (8 cases, and 2 with no value); Tauc gap 22% low and 29% (27 cases). Over amorphous materials of all sorts, they were 1% high and 2% for 50 bond lengths, and 1% high and 13% for 53 coordination numbers. Between like materials the Tauc gap did no better than predicting no change. There were too few cases to judge dielectric constant κ. No formation energy or thermal conductivity was compared.", "properties": {"density": {"bar": "met", "least_change_taken_as_resolved": "10%"}, "Young's modulus": {"bar": "missed, with an error in a change of 20%, against a bar of 13% and 44% for predicting no change", "least_change_taken_as_resolved": "22%"}, "refractive index": {"bar": "missed, with an error in a change of 11%, against a bar of 3.5% and 22% for predicting no change", "least_change_taken_as_resolved": "13%"}, "mean bond length": {"bar": "missed, with an error in a change of 2.7% among films, against a bar of 2% and 22% for predicting no change", "least_change_taken_as_resolved": "4%"}, "mean coordination number": {"bar": "missed, with an error in a change of 13% (15% among films), against a bar of 10% and 69% for predicting no change", "least_change_taken_as_resolved": "17%"}}, "failed": {"Tauc gap, between like materials": "an error in a change of 29%, against a bar of 9% and 24% for predicting no change"}}, "remarks": ["Tauc's line is fitted to the cells' mean r²SCAN spectrum of independent electrons, raised by that much, where α is 100,000 to 400,000 cm⁻¹."], "density_g_per_cm3": {"mean": 3.584, "standard_error": 0.033, "cells": 6}, "youngs_modulus_gpa": {"mean": 13.611, "standard_error": 0.878, "cells": 6}, "refractive_index": {"mean": 2.287, "standard_error": 0.02, "cells": 4}, "static_dielectric_constant": {"mean": 8.036, "standard_error": 0.367, "cells": 4}, "tauc_gap_ev": {"mean": 2.193, "standard_error": 0.023, "cells": 4}, "mean_coordination": {"mean": 2.713, "standard_error": 0.01, "cells": 6}, "mean_bond_length_angstrom": {"mean": 2.353, "standard_error": 0.003, "cells": 6}, "formation_energy_ev_per_atom": {"mean": -0.324, "standard_error": 0.003, "cells": 6}, "reuss_lower_bound_on_youngs_modulus_gpa": 10.99, "neighbours": {"Ge": {"Ge": {"number": 0.31, "median_distance_angstrom": 2.571}, "Se": {"number": 3.012, "median_distance_angstrom": 2.48}}, "Se": {"Ge": {"number": 0.669, "median_distance_angstrom": 2.48}, "Si": {"number": 1.431, "median_distance_angstrom": 2.288}}, "Si": {"Se": {"number": 3.92, "median_distance_angstrom": 2.288}, "Si": {"number": 0.072, "median_distance_angstrom": 2.336}}}, "spectrum": {"note": "Near and below the gap it includes the defect states that so fast a quench leaves.", "photon_energy_ev": [1.2, 1.7, 2.2, 2.7, 3.2, 3.7, 4.2, 4.7, 5.2], "epsilon_2": [0.074, 0.215, 0.896, 1.143, 2.004, 3.346, 4.65, 5.706, 6.482]}, "notes_on_the_results": {"remarks": ["HSE06's highest filled and lowest empty levels at Γ, which may be a defect's, lie 1.62, 1.64, 0.91, 1.38 eV apart in the cells. It puts the six levels on each side of the gap 0.54 eV further apart, on average, than r²SCAN does.", "The cells' own indices are 2.227, 2.304, 2.317, 2.299, and those cells' mean density is 3.596 g/cm³."]}, "run_times": ["melt and quench on a learned NEP in LAMMPS, and an anneal on PET-MAD-S 1.6, 6 runs (100 atoms): 1,162 to 1,249 s each on 4 vCPUs (AMD EPYC).", "r²SCAN+rVV10 relaxation in VASP, 6 runs (100 atoms): 331 to 1,472 s each on 16 vCPUs (AMD EPYC, Intel Xeon).", "r²SCAN response to a field in VASP, 4 runs (100 atoms): 963 to 2,279 s each on 16 vCPUs (AMD EPYC, Intel Xeon).", "r²SCAN+rVV10 force constants in VASP, 4 runs (100 atoms): 412 to 561 s each on 16 vCPUs (AMD EPYC, Intel Xeon).", "r²SCAN+rVV10 elastic constants in VASP, 6 runs (100 atoms): 902 to 1,136 s each on 16 vCPUs (AMD EPYC, Intel Xeon).", "HSE06 levels in VASP, 4 runs (100 atoms): 130 to 223 s each on 16 vCPUs (AMD EPYC, Intel Xeon).", "r²SCAN optical spectrum in VASP, 4 runs (100 atoms): 317 to 668 s each on 16 vCPUs (AMD EPYC, Intel Xeon)."]}